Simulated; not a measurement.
{"formula": "Ba2Cu3ZnF14", "space_group": "C2/c", "property": "band gap", "method": {"name": "HSE06, without phonons or spin–orbit coupling", "program": "dft", "known_error": "In our tests on 44 magnetic insulators of 3d metals, HSE06 missed the measured gap, mostly an edge of absorption, by 0.7 eV on average, and was usually too wide."}, "notes": ["Whether the gap is direct is judged in the zone of the magnetic cell, which is twice as large as the crystal's primitive cell and folds its bands.", "HSE06 can hold up moments and open a false gap in a compound of more than divalent copper that is really a metal.", "The remaining notes are on the crystal's structure and ground state.", "r²SCAN can choose the wrong magnetic order, or give one to a crystal that really has none."], "caution": "The crystal's structure or ground state is in some doubt; see the notes after the results.", "values": {"band_gap_eV": 2.03, "gap_type": "direct", "least_direct_gap_eV": 2.03}, "structure": {"cell": {"a": 13.663, "b": 5.187, "c": 14.285, "beta": 91.36}, "sites": [["Ba", "8f", 0.1904, 0.4431, 0.1195], ["Cu", "4a", 0, 0, 0], ["Cu", "8f", 0.1166, 0.491, 0.3734], ["Zn", "4e", 0, 0.9407, 0.25], ["F", "8f", 0.0085, 0.3989, 0.6631], ["F", "8f", 0.0538, 0.0564, 0.1225], ["F", "8f", 0.0755, 0.305, 0.4815], ["F", "8f", 0.1142, 0.1956, 0.292], ["F", "8f", 0.1236, 0.2113, 0.954], ["F", "8f", 0.1664, 0.2998, 0.7768], ["F", "8f", 0.2455, 0.4261, 0.4151]], "relaxed_in": "r²SCAN", "starting_structure": "a calculated one from the Materials Project"}, "ground_state": {"method": "r²SCAN", "program": "dft", "energy_above_hull_meV_per_atom": 19, "band_gap_eV": 0.43, "magnetic_order": "antiferromagnetic"}, "notes_on_the_results": {"notes": ["The remaining notes are on the crystal's structure and ground state.", "Started from a learned potential's guess instead, DFT relaxes the crystal into another form, with space group C2/c and 12.95 Å³ per atom, which is 4 meV per atom lower."]}, "run_times": {"this_property": ["HSE06 single point with band energies (80 atoms, 6 k-points, bands at 2 k-points, spin-polarised): 2.1 min on 32 vCPUs (AMD EPYC)."]}}